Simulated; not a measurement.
{"formula": "SrCaSe2", "space_group": "R-3m", "property": "surface energy and band edges", "of": {"face": "(1 0 -1 4)", "termination": "SrCaSe2, with SrCaSe2 at 3.04 Å beneath it as cut"}, "method": {"name": "r²SCAN+rVV10 on a slab, with HSE06 for the band edges that are marked so", "program": "dft", "known_error": "In our tests on ten faces, ionisation energies were on average 0.4 eV off in HSE06 and 0.8 in r²SCAN, and up to 1.1 and 1.7 too low (MgO), and seven faces' affinities 0.3 and 0.4 eV off on average, and up to 0.9 and 1.2; the surface energy is untested."}, "notes": ["The cut breaks 5.4 Ca–Se (2.99 Å) and 5.4 Sr–Se (3.09 Å) bonds per nm², for the two new faces together.", "The slab is bare and stoichiometric. A learned potential (PET-OMat) chose its cut and starting positions, from which r²SCAN+rVV10 relaxed it, with its middle held. A reconstruction may have been missed.", "The remaining notes are on the crystal's structure and ground state.", "The gap in r²SCAN+rVV10 is typically 20 to 30% too narrow, by our tests."], "values": {"surface_energy_J_per_m2": 0.53, "ionisation_energy_eV": 4.84, "electron_affinity_eV": 2.34, "ionisation_energy_hse06_eV": 5.1, "electron_affinity_hse06_eV": 2.11, "gap_at_face_eV": 2.5, "tensile_surface_stress_averaged_over_directions_N_per_m": 0.9, "outer_atoms_move_out_from_slab_middle_A": {"Se": 0.03, "Sr": -0.01, "Ca": -0.13}}, "structure": {"cell": {"a": 4.295, "c": 21.062}, "sites": [["Sr", "3a", 0, 0, 0], ["Ca", "3b", 0, 0, 0.5], ["Se", "6c", 0, 0, 0.2456]], "relaxed_in": "r²SCAN+rVV10", "starting_structure": "a calculated one from the Alexandria database", "slab": {"atoms": 28, "thickness_A": 21.3, "surface_cell": {"a": 4.3, "b": 8.6, "gamma": 90.0}}}, "ground_state": {"method": "r²SCAN+rVV10", "program": "dft", "energy_above_hull_meV_per_atom": 10, "magnetic_order": "none"}, "run_times": {"this_property": ["The learned potential PET-OMat, first guess at the structure, which DFT may not use (4 atoms): 12 s on 4 vCPUs (AMD EPYC).", "The learned potential PET-OMat, screening and relaxations of candidate slabs, 3 runs (at most 128 atoms): from 22 s (1 face) to 81 s (13 faces) on 16 vCPUs, summing to 2.2 min.", "r²SCAN+rVV10 relaxation in a fixed cell, 8 runs (cell with vacuum): from 16 s (28 atoms, 8 k-points, 2 steps) to 92 s (56 atoms, 4 k-points, 4 steps) on 16 vCPUs, summing to 6.5 min.", "r²SCAN+rVV10 single point, 5 runs: from 8 s (4 atoms, 120 k-points) to 31 s (20 atoms, 15 k-points, cell with vacuum) on 4 vCPUs (AMD EPYC), summing to 78 s.", "r²SCAN+rVV10 single point, 10 runs (cell with vacuum): from 12 s (32 atoms, 4 k-points) to 69 s (80 atoms, 6 k-points) on 16 vCPUs (AMD EPYC), summing to 5.5 min.", "r²SCAN+rVV10 single point with band energies, 4 runs (cell with vacuum): from 31 s (28 atoms, 15 k-points, bands at 26 k-points) to 3.5 min (80 atoms, 6 k-points, bands at 17 k-points) on 16 vCPUs (AMD EPYC), summing to 8.0 min.", "r²SCAN+rVV10 single point with band energies, 2 runs (4 atoms, bands at 1 k-point): 6 s (108 k-points) and 6 s (64 k-points) on 4 vCPUs (AMD EPYC).", "HSE06 single point (4 atoms, 108 k-points): 9 s on 16 vCPUs (AMD EPYC).", "HSE06 single point, 4 runs (cell with vacuum): from 27 s (20 atoms, 6 k-points) to 3.4 min (56 atoms, 4 k-points) on 16 vCPUs, summing to 8.4 min.", "Together these used 8.3 vCPU-hours.", "These runs were for 4 cuts of its faces together."]}}